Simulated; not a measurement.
{"formula": "CH5FO4PSc", "space_group": "P2_12_12_1", "property": "Bader charges", "method": {"name": "r²SCAN+rVV10, with Bader's analysis of the density", "program": "our DFT code", "known_error": "In our tests on over 100 crystals, our DFT code's and VASP's mean charges of an element differed by 0.01 e in the median, and by about 0.3 e at most, in perchlorates, where our DFT code's match a calculation with all the electrons."}, "notes": ["Sites are numbered by element in the order of the structure's list, and are given only where an element's atoms differ by 0.05 e or more.", "A Bader charge is not an oxidation state: in a salt it's usually smaller, and in an alloy it also counts how the atoms share the space.", "Our own script averages the atoms' charges, and gives any maximum of the density on a bond between two like atoms of a non-metal or metalloid to those atoms.", "The remaining notes are on the crystal's structure and ground state.", "The gap in r²SCAN+rVV10 is typically 20 to 30% too narrow, by our tests."], "structure": {"cell": {"a": 7.41, "b": 8.061, "c": 8.557}, "sites": [["Sc", "4a", 0.1358, 0.2427, 0.482], ["H", "4a", 0.0311, 0.0176, 0.2425], ["H", "4a", 0.0548, 0.1864, 0.9329], ["H", "4a", 0.1823, 0.3161, 0.0606], ["H", "4a", 0.2131, 0.7789, 0.3965], ["H", "4a", 0.2413, 0.0343, 0.2175], ["C", "4a", 0.1628, 0.2782, 0.9393], ["P", "4a", 0.1098, 0.4554, 0.8235], ["O", "4a", 0.0631, 0.0356, 0.611], ["O", "4a", 0.0733, 0.4036, 0.6549], ["O", "4a", 0.1383, 0.0752, 0.2789], ["O", "4a", 0.2293, 0.4243, 0.3329], ["F", "4a", 0.121, 0.7819, 0.0873]], "relaxed_in": "r²SCAN+rVV10", "starting_structure": "a measured one from the Crystallography Open Database"}, "values": {"mean_charges_e": {"Sc": 2.23, "H": 0.3, "C": -0.78, "P": 3.69, "O": -1.46, "F": -0.78}, "charges_of_unlike_sites_e": {"H1": 0.63, "H2": 0.07, "H3": 0.08, "H4": 0.07, "H5": 0.65, "O1": -1.53, "O2": -1.53, "O3": -1.27, "O4": -1.54}, "mean_basin_volumes_Å3": {"Sc": 8.3, "H": 4.5, "C": 12.6, "P": 3.4, "O": 16.6, "F": 14.4}}, "ground_state": {"method": "r²SCAN+rVV10", "program": "our DFT code", "energy_above_hull_meV_per_atom": 32, "magnetic_order": "none"}, "run_times": {"this_property": ["Our DFT code, r²SCAN+rVV10 single point with Bader charges (52 atoms, 96 k-points): 42 s on 16 vCPUs (AMD EPYC)."]}}